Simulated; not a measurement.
{"formula": "SrTiO3", "space_group": "P4mm", "property": "self-trapping of a carrier as a small polaron", "of": {"carrier": "electron"}, "method": {"name": "r²SCAN supercell at one k-point, searched from several distortions in PBEsol, with the carrier's self-interaction avoided by taking its energy from an orbital of the distorted, neutral cell and its forces from a run with a twentieth of it", "program": "VASP 6.6.1, with our DFT code for the permittivities", "known_error": "In 34 cases in oxides and halides, of which only three were free holes, it agreed with measurement on whether a carrier traps itself."}, "notes": ["A starting distortion around a single atom was calculated for Ti, and for no other element.", "The remaining notes are on the crystal's structure and ground state.", "The gap in r²SCAN is typically 20 to 30% too narrow, by our tests."], "caution": "Some of these results are doubtful; see the notes after them.", "values": {"trapping_energy_eV": 0.0}, "structure": {"cell": {"a": 3.904, "c": 3.922}, "sites": [["Sr", "1a", 0, 0, 0], ["Ti", "1b", 0.5, 0.5, 0.4965], ["O", "1b", 0.5, 0.5, 0.0161], ["O", "2c", 0.5, 0, 0.516]], "relaxed_in": "r²SCAN", "starting_structure": "a calculated one from the Open Quantum Materials Database"}, "ground_state": {"method": "r²SCAN", "program": "our DFT code", "energy_above_hull_meV_per_atom": 0, "magnetic_order": "none"}, "notes_on_the_results": {"notes": ["By its imaginary polar vibration the perfect crystal would distort at 0 K, and these numbers are for the undistorted form.", "The supercell has 60 atoms, and its images lie 9.6 Å apart. In that cell, at one mean-value k-point, away from Γ, VASP relaxed two starting distortions with PBEsol, in which none bound the electron, and then the likeliest of them with r²SCAN. In r²SCAN, at that k-point, the undistorted cell's lowest empty orbital is 94% on Ti, counting only what lies within spheres about the atoms, which would miss much of it if it is s-like.", "No self-trapped electron was found. From the likeliest starting structure it spread too far to count as localised in both functionals, even when the forces that it exerts on the atoms were artificially increased. So the trapping energy is given as 0. A large polaron, wider than the cell, isn't ruled out."]}, "run_times": {"this_property": ["Our DFT code, r²SCAN single point, 2 runs (5 atoms): 5 s (128 k-points) and 13 s (588 k-points) on 4 vCPUs.", "Our DFT code, r²SCAN DFPT Γ-point phonons, permittivity and Born charges with their ground state (5 atoms, 250 k-points, further k-points of its own for the field's response): 21 s on 4 vCPUs (AMD EPYC).", "pydefect, finite-size charge corrections, 2 runs: 2 to 3 s each on 4 vCPUs (AMD EPYC)."]}}